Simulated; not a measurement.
{"formula": "Hf2Pd2AlBi", "space_group": "I-42d", "property": "Seebeck coefficient against doping and temperature", "of": {"carriers": "electrons"}, "method": {"name": "Boltzmann equation at a constant relaxation time, on HSE06's bands with spin–orbit coupling, as our own script fitted them to its levels and r²SCAN's", "program": "The DFT code and BoltzTraP2 26.3.1", "known_error": "In our tests on 16 doped crystals with gaps under 1 eV in r²SCAN, it missed 66 measured coefficients by 20 μV/K in the median, and nine in ten by under 70."}, "notes": ["BoltzTraP2 interpolated the bands from 209 k-points that symmetry leaves distinct, and misses further points near the edges by about 5 meV.", "In an intermetallic compound of a transition metal, HSE06 can make the gap far too wide.", "The undoped values hang on the gap, and the coefficient above all on the assumption that electrons and holes have the same relaxation time. At 300 K they hold only for a perfect crystal, since a real one's defects can outnumber so few carriers. At 300 K the coefficient can be tens of μV/K off, since the sums count no state over 18 kT from the Fermi level.", "Each mass is that of one parabolic band with as many electrons and the same conductivity or Seebeck coefficient. Those are of the electrons alone, and count the undoped crystal's own among them.", "The values without an axis are for grains of all orientations side by side.", "While one sign of carrier conducts, the coefficient depends on how the relaxation time changes with energy, and not on its length. The second set of values has scattering in proportion to the density of states, which in doped crystals missed measurements by more, nearly always falling short, and sometimes had the wrong sign.", "Doping only moves the Fermi level in the static crystal's bands, which is crude at 10²¹ per cm³. Phonon drag and polarons are left out, and whether the crystal can be so doped or so heated isn't calculated.", "The remaining notes are on the crystal's structure and ground state.", "Without spin–orbit coupling, the gap in r²SCAN of a compound of Pb, Bi or Po can be far wider than the real one, as it is in PbTe and Bi₂Te₃."], "structure": {"cell": {"a": 6.312, "c": 12.596}, "sites": [["Hf", "8c", 0, 0, 0.2441], ["Pd", "8d", 0.2341, 0.25, 0.125], ["Al", "4a", 0, 0, 0], ["Bi", "4b", 0, 0, 0.5]], "relaxed_in": "r²SCAN", "starting_structure": "a calculated one from the Open Quantum Materials Database"}, "values": {"net_doping_per_cm3": [1e+18, 1e+19, 1e+20, 1e+21], "seebeck_coefficient_microvolt_per_K": {"300 K": [-429, -241, -122, -36], "600 K": [-446, -375, -206, -76], "900 K": [-146, -314, -262, -111]}, "seebeck_coefficient_with_scattering_by_density_of_states_microvolt_per_K": {"300 K": [-358, -167, -28, -18], "600 K": [-427, -264, -101, -37], "900 K": [-284, -292, -160, -59]}, "seebeck_coefficient_by_axis_microvolt_per_K": {"a": {"300 K": [-424, -234, -110, -39], "600 K": [-451, -364, -197, -80], "900 K": [-166, -319, -258, -114]}, "c": {"300 K": [-464, -283, -168, -29], "600 K": [-427, -419, -233, -68], "900 K": [-87, -297, -274, -104]}}, "conductivity_over_relaxation_time_1e18_per_ohm_m_s": {"300 K": [0.059, 0.59, 5.5, 42], "600 K": [0.07, 0.54, 5.2, 41], "900 K": [0.47, 0.71, 4.8, 40]}, "conductivity_over_relaxation_time_by_axis_1e18_per_ohm_m_s": {"a": {"300 K": [0.077, 0.76, 6.6, 46], "600 K": [0.083, 0.64, 5.9, 46], "900 K": [0.52, 0.8, 5.4, 45]}, "c": {"300 K": [0.024, 0.25, 3.5, 34], "600 K": [0.045, 0.34, 3.7, 33], "900 K": [0.38, 0.53, 3.6, 32]}}, "undoped_seebeck_coefficient_microvolt_per_K": {"300 K": -275, "600 K": -143, "900 K": -113}, "undoped_seebeck_coefficient_with_scattering_by_density_of_states_microvolt_per_K": {"300 K": -859, "600 K": -418, "900 K": -277}, "undoped_seebeck_coefficient_by_axis_microvolt_per_K": {"a": {"300 K": -403, "600 K": -187, "900 K": -136}, "c": {"300 K": 224, "600 K": -8, "900 K": -50}}, "undoped_conductivity_over_relaxation_time_1e18_per_ohm_m_s": {"300 K": 6e-05, "600 K": 0.04, "900 K": 0.46}, "undoped_conductivity_over_relaxation_time_by_axis_1e18_per_ohm_m_s": {"a": {"300 K": 7.1e-05, "600 K": 0.045, "900 K": 0.51}, "c": {"300 K": 3.6e-05, "600 K": 0.029, "900 K": 0.37}}, "undoped_carriers_of_each_sign_per_cm3": {"300 K": 660000000000000.0, "600 K": 4.7e+17, "900 K": 6.1e+18}, "fermi_level_above_the_conduction_band_bottom_eV": {"300 K": [-0.06, 0.01, 0.11, 0.32], "600 K": [-0.18, -0.07, 0.07, 0.31], "900 K": [-0.21, -0.16, 0.02, 0.29]}, "conductivity_mass_in_electron_masses": {"300 K": [0.48, 0.48, 0.51, 0.67], "600 K": [0.52, 0.52, 0.55, 0.68], "900 K": [0.57, 0.57, 0.59, 0.7]}, "seebeck_mass_in_electron_masses": {"300 K": [0.61, 0.63, 1.0, 1.2], "600 K": [0.92, 0.94, 1.1, 1.3], "900 K": [1.1, 1.1, 1.2, 1.4]}, "highest_power_factor_over_relaxation_time_1e10_W_per_m_K2_s": {"300 K": 10, "600 K": 28, "900 K": 50}, "doping_at_that_power_factor_per_cm3": {"300 K": 2e+20, "600 K": 4e+20, "900 K": 8e+20}, "seebeck_coefficient_at_that_power_factor_microvolt_per_K": {"300 K": -92, "600 K": -128, "900 K": -124}, "with_a_coefficient_of_at_least_100_microvolt_per_K": {"highest_power_factor_over_relaxation_time_1e10_W_per_m_K2_s": {"300 K": 9.8}, "doping_at_that_power_factor_per_cm3": {"300 K": 2e+20}, "seebeck_coefficient_at_that_power_factor_microvolt_per_K": {"300 K": -101}}, "gap_of_these_bands_eV": 0.56}, "ground_state": {"method": "r²SCAN", "program": "dft", "energy_above_hull_meV_per_atom": 16, "magnetic_order": "none"}, "notes_on_the_results": {"notes": ["The bands are r²SCAN's, corrected by a fit to HSE06's own levels at 35 k-points. Near the edges the fit misses a point that is left out of it by about 3 meV, on average.", "The bands have a gap of 0.56 eV, against a gap of 0.46 eV in r²SCAN with spin–orbit coupling. HSE06 was made self-consistent on a thin k-mesh, which can widen a narrow gap by about 0.05 eV.", "Within 0.3 eV of their bottom, the conduction bands have minima at Γ (one valley), at a point near k = (0.11, 0, 1) (4 valleys, 0.10 eV higher) and at the zone-boundary point k = (0, 0, 1) (one valley, 0.14 eV higher). Here k is in the reciprocal axes of the conventional cell. Valleys with a barrier of under 15 meV between them count as one.", "The undoped crystal's own electrons and holes change the coefficient by 10 μV/K or more up to 10¹⁸ per cm³ at 600 K and up to 10¹⁹ at 900 K, and the second set's often at heavier doping and lower temperature too. Those values hang on the gap, and on giving electrons and holes the same relaxation time.", "The highest power factor is sought among the dopings of 10¹⁷ to 10²¹ per cm³ that give the coefficient the carriers' own sign, and leave the Fermi level within 0.5 eV of the gap. At 300 K its coefficient is under 100 μV/K in size, so the carriers' own conduction of heat would leave a poor thermoelectric."]}, "run_times": {"this_property": ["r²SCAN+SOC single point with band energies, 7 runs (12 atoms, 75 k-points): from 25 s (bands at 5 k-points) to 1.9 min (bands at 63 k-points) on 16 vCPUs (Intel Xeon), summing to 7.3 min.", "Gaussian-process model of a hybrid's correction to the bands, 3 runs: 2 to 3 s each on 4 vCPUs (AMD EPYC), summing to 8 s.", "HSE06+SOC single point with band energies, 4 runs (12 atoms, 16 k-points, light settings): from 85 s to 3.0 min (both of those: bands at 9 k-points) on 32 vCPUs, summing to 9.2 min.", "BoltzTraP2, band interpolation and Boltzmann transport (12 atoms, 20 bands, 209 irreducible k-points): 12 s on 4 vCPUs (AMD EPYC).", "BoltzTraP2, band interpolation and search for valleys (12 atoms, 20 bands, 209 irreducible k-points): 9 s on 4 vCPUs (AMD EPYC).", "Together these used 6.9 vCPU-hours."]}}